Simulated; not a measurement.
{"formula": "BaMo3(BO3)4", "space_group": "C2", "property": "band gap", "method": {"name": "HSE06, without phonons or spin–orbit coupling", "program": "dft", "known_error": "In our one test on a magnet of a 4d or 5d metal HSE06's gap was about 2 eV wider than the measured one, and in 44 magnetic insulators of 3d metals it missed by 0.7 eV on average."}, "notes": ["Whether the gap is direct is judged in the zone of the magnetic cell, which is twice as large as the crystal's primitive cell and folds its bands.", "An atomic sphere holds only a third to three quarters of a 4d or 5d ion's spin.", "The remaining notes are on the crystal's structure and ground state.", "The gap in r²SCAN+U may be too narrow, but a U on Mo or W can also open a gap in a crystal that is really a metal.", "r²SCAN+U can choose the wrong magnetic order, or give one to a crystal that really has none.", "With a U, an order of the d orbitals can distort a crystal far more than it really does."], "caution": "Some of these results are doubtful; see the notes after them.", "structure": {"cell": {"a": 7.881, "b": 9.833, "c": 6.368, "beta": 111.31}, "sites": [["Ba", "2a", 0, 0, 0], ["Mo", "2a", 0, 0.4409, 0], ["Mo", "4c", 0.2229, 0.7763, 0.5573], ["B", "2b", 0, 0.0587, 0.5], ["B", "2b", 0, 0.4984, 0.5], ["B", "4c", 0.2203, 0.7189, 0.0646], ["O", "2b", 0, 0.6378, 0.5], ["O", "2b", 0, 0.9166, 0.5], ["O", "4c", 0.0631, 0.4276, 0.354], ["O", "4c", 0.0894, 0.1226, 0.3826], ["O", "4c", 0.1797, 0.7887, 0.2196], ["O", "4c", 0.182, 0.5832, 0.0175], ["O", "4c", 0.1992, 0.2897, 0.07]], "relaxed_in": "r²SCAN+U (U = 2.7 eV on Mo)", "starting_structure": "a calculated one from the Alexandria database"}, "values": {"band_gap_eV": 1.03, "gap_type": "direct", "least_direct_gap_eV": 1.03, "sizes_of_the_largest_moments_within_atomic_spheres_μB": {"Mo": 1.66}}, "ground_state": {"method": "r²SCAN+U", "program": "dft", "energy_above_hull_meV_per_atom": 66, "band_gap_eV": 0.96, "magnetic_order": "antiferromagnetic"}, "notes_on_the_results": {"notes": ["HSE06 can hold up moments and open a false gap in a compound of a 4d or 5d metal that is really a metal, as many ruthenates and molybdates are.", "The remaining notes are on the crystal's structure and ground state.", "The crystal's relaxation began in space group R32 with 20 atoms in the primitive cell, and didn't keep that symmetry.", "Against the structure on which the magnetic orders were first compared, the lowest one's relaxation shifts atoms by up to 0.11 Å.", "A U works against bonds between atoms of Mo or W, and favours moments in their place. In this crystal, atoms of Mo or W have moments, and their polyhedra share edges or faces. Not all such neighbours really bond. But if these do, their moments, their couplings and the gap may be false, and a form with shorter bonds may be more stable. An oxide may also seem much more stable than it is: of 36 with such moments, the U lowered the energy above the hull in 28, and by over 100 meV per atom in 11."]}, "run_times": {"this_property": ["HSE06 single point with band energies, 2 runs (40 atoms, 18 k-points, bands at 5 k-points, spin-polarised): 1.9 to 2.4 min each on 16 vCPUs (AMD EPYC).", "PBEsol+U single point, 2 runs (40 atoms, 9 k-points, spin-polarised): 21 to 25 s each on 4 vCPUs (AMD EPYC).", "PBEsol+U search for the lowest filling of the orbitals (40 atoms, 9 k-points, spin-polarised, light settings): 5.2 min on 4 vCPUs (AMD EPYC).", "Together these used 92 vCPU-minutes."]}}